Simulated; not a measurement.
{"formula": "La3As2S", "space_group": "Immm", "property": "electric field gradients and quadrupole couplings", "method": {"name": "r²SCAN+rVV10", "program": "dft", "known_error": "In our tests on 74 crystals, 83 quadrupole couplings of various elements lay typically 10% from the measured ones, and within 25% four times in five, though small ones can be far off."}, "notes": ["The gradients are for atoms at rest. Vzz is the tensor's principal value of largest size. A coupling is the size of eQVzz/h, for the isotope's tabulated quadrupole moment Q (Stone, IAEA, INDC(NDS)-0833, 2021). A site's number counts its element's sites in the structure's order."], "caution": "Some of these results are doubtful; see the notes after them.", "values": {"sites": {"La1": {"Vzz_1e21_V_per_m2": 9.06, "asymmetry": 0.01, "isotope": "139La", "quadrupole_coupling_size_MHz": 45.1, "highest_NQR_line_MHz": 9.67}, "La2": {"Vzz_1e21_V_per_m2": -4.57, "asymmetry": 0.2, "isotope": "139La", "quadrupole_coupling_size_MHz": 22.7, "highest_NQR_line_MHz": 4.85}, "As": {"Vzz_1e21_V_per_m2": -0.57, "asymmetry": 0.66, "Vzz_axis": "along a", "isotope": "75As", "quadrupole_coupling_size_MHz": 4.27, "highest_NQR_line_MHz": 2.28}, "S": {"Vzz_1e21_V_per_m2": 0.42, "asymmetry": 0.97, "isotope": "33S", "quadrupole_coupling_size_MHz": 0.699, "highest_NQR_line_MHz": 0.401}}}, "structure": {"cell": {"a": 4.304, "b": 6.077, "c": 12.865}, "sites": [["La", "2a", 0, 0, 0], ["La", "4i", 0, 0, 0.334], ["As", "4j", 0.5, 0, 0.167], ["S", "2d", 0.5, 0, 0.5]], "relaxed_in": "r²SCAN+rVV10", "starting_structure": "a calculated one from the Alexandria database"}, "ground_state": {"method": "r²SCAN+rVV10", "program": "dft", "energy_above_hull_meV_per_atom": 0, "magnetic_order": "none"}, "notes_on_the_results": {"notes": ["By Löwdin's projections, As's p orbital along the axis of Vzz holds 1.32 electrons, and the two across it 1.32 each on average. These counts move charge from anions to cations, so they compare only between sites with like neighbours, and to about 0.03 electron. In our tests an imbalance of under 0.2 electron followed the gradient poorly.", "At La1, La2 and S, a coarser mesh of k-points may change the gradient by up to a quarter, or by 0.04 × 10²¹ V/m² where it is small.", "Where the asymmetry is near 1, Vzz's sign and axis say little."]}, "run_times": {"this_property": ["r²SCAN+rVV10 single point with electric field gradients, 2 runs (6 atoms): 16 s (2,560 k-points) and 16 s (1,125 k-points) on 16 vCPUs (AMD EPYC).", "r²SCAN+rVV10 single point (6 atoms, 540 k-points): 24 s on 4 vCPUs (AMD EPYC).", "Together these used 10 vCPU-minutes."]}}